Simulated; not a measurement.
{"defect": "a dangling bond on Si, backed by two N and one O", "passivant": "As in place of the Si", "place": "1.9 Å into the amorphous Si₄O₅N₂ from interface 1, Si(001) under Si₄O₅N₂", "stack": "Si₄O₅N₂ on Si(001)", "series": ["one dangling bond's passivants (at H150, a dangling bond on Si, backed by two N and one O) in a stack of Si₄O₅N₂ on Si(001), by the passivant", "As in place of the Si on the dangling bonds in a stack of Si₄O₅N₂ on Si(001)"], "model": "The clean cell has 236 atoms and is 11.5 × 11.5 Å in the plane. It repeats 18 Å of Si and 11 Å of amorphous Si₄O₅N₂, with no vacuum. In the plane the Si has r²SCAN's lattice constant (a = 5.444 Å). The film is one small, fully bonded network of about 2.4 g/cm³, which stands in for the glass. The channel's atoms with one, two and three bonds to O or N number 4, 4 and 1 at interface 1, and 4, 5 and 3 at interface 2. The cell is one of 48 networks that were annealed by switching bonds under a model of springs, with six H atoms on chosen sorts of site. The learned potential PET-MAD relaxed the lowest, and r²SCAN chose among eight for a low energy, a clean gap, a small field in the channel and a usual density. The cell was aged until 47 anneals and pushes with PET-MAD proposed nothing that r²SCAN put 0.01 eV lower. r²SCAN then relaxed its atoms and its period. A real interface has many local structures, and this is only one.", "method": "Plane-wave PAW DFT in our DFT code, with waves that fade out about a cutoff of 510 eV and end at 561, the one k-point (¼, ¼, ¼) and 0.01 eV of Gaussian smearing. The meta-GGA r²SCAN and the screened hybrid HSE06 each relaxed all the atoms, at a fixed lattice. The learned potential PET-MAD, which knows no charge, relaxed 12 starts of the bare defect and 14 with the passivant, and proposed their forms. Rough neutral single points, and then the relaxed states' orbitals, suggested which charges could be stable with the Fermi level between about -1.6 and 2.7 eV on HSE06's scale below. No charge past ±4 was tried, nor past ±2 in a cell that differs from the clean one only by an O atom or an added H. r²SCAN relaxed the likeliest forms, and any that were built by rule, with the charge +1, 0 or −1 when bare and 0, −1 or −2 with the passivant. HSE06 relaxed the lowest of them, and further starts. Each charge's lowest state was then solved again with a free spin and a search for lower electronic states. A charge counts only if it stays at the defect, and its periodic images are removed by this study's own solution of Komsa and Pasquarello's model for layered dielectrics. The single points are only of the charges that HSE06 holds. So small a cell can't show a shallow level. A layer's band edges are calculated apart, in the same functional on a k-mesh, and lined up by the potential at its inner atoms. They are the bulk material's, and lack a thin layer's confinement, though a monolayer's are those of the lone sheet. A crystal's have r²SCAN's shift from spin–orbit coupling, which nothing else has, and a glass's lie in the tails of its bands. No energy has vibrations or temperature.", "known_errors": "Against 10 measured activation energies of H₂'s reaction with dangling bonds and of the H's loss, with zero-point terms, HSE06 was 0.35 eV off on average (16% of their size). That missed our marks, but beat predicting no change between like cases. The others' mean misses were: HISS 0.36 eV (17%), r²SCAN 0.39 eV (18%). At the Si and Ge of a channel, its barriers counted from H₂ in the gas were on average 0.33 eV too low (21%), and its energies to free an H atom 0.48 eV too high (18%). Some of the measured barriers count from H₂ dissolved in the oxide, which could move that first error by 0.1 eV (6%) either way. Those are all in Si, SiGe, SiC or SiO₂, and no other material's, passivant's or step's energy was checked. r²SCAN's anharmonic X–H stretches were on average 2.6% from 12 measured ones, some of them on free surfaces. That failed our check, as it did no better between like cases than predicting no change. Against 10 measured levels of dangling bonds at Si and SiC under SiO₂, HSE06 was 0.58 eV off on average (28% of the gap). That failed our check, as it did no better between like cases than predicting no change. On Si its +1/0 levels were on average 0.31 eV too low (28%), and its 0/−1 levels 0.13 eV too high (12%). On SiC those of a C adatom over a second-layer C, which may not be the measured centre, were 2.01 eV too high (62%). Against 46 measured levels of main-group defects in bulk crystals, placed in the middle of such stacks' channels, HSE06 gave a value for 43, and was 0.13 eV off on average (7% of the gap). That missed our marks, but beat predicting no change between like cases. Against 24 measured levels of transition metals placed likewise, HSE06 was 0.18 eV off on average (13% of the gap). That passed our check. Against 9 measured levels in insulators, which are less surely assigned, HSE06 gave a value for 7, and was 0.54 eV off on average (8% of the insulator's calculated gap), mostly too low. That missed our marks, but beat predicting no change between like cases. Against 36 measured valence offsets at insulators, HSE06 was 0.73 eV off on average (36% of their size), mostly too low. That missed our marks, but beat predicting no change between like cases. HSE06's isotropic hyperfine couplings were a median of 22% from 9 measured ones. That missed our marks, but beat predicting no change between like cases. A 4×4 k-mesh moved r²SCAN's formation energies of seven defects by up to 0.03 eV (about 1%) in a stack on Si that is 12 Å wide, and a Si vacancy's by 0.18 eV (about 5%) in one of 11 Å. The search for forms had one round unless the method says two, and it can miss a lower one, above all in a glass. After one round, a harder search put some charge over 0.1 eV lower in r²SCAN in 18 of 70 random defects, by 0.55 eV on average (19% of those formation energies) and up to 1.3. After two, a third round did so in 8 of 50 others, by 0.47 eV on average (23% of those formation energies) and up to 1.0. A state with fewer than two unpaired electrons had our DFT code's light search for lower electronic states, and its standard one lowered none of 180 such states. In 139 defects, VASP's r²SCAN levels on the same structures differed by 0.02 eV on average (0.8% of the first layer's HSE06 gap). In 73 cases drawn at random, a wider search from another seed found a passivated form over 0.1 eV lower in r²SCAN for 21, by up to 3.44 eV (74% of its binding energy). In 69 cases, VASP's r²SCAN binding energy on the same structures differed by 0.03 eV on average (0.5%).", "notes": ["At a level outside the gap of Si, one of the two charges would in time give its carrier to those bands. It stays at the defect here, since this thin cell's gap is wider or its own atoms hold it.", "Bare: The defect may have further levels in its own layer's wider gap, since a charge whose orbital lies in the bands of Si can't be kept on it here.", "With the passivant: The defect may have further levels in its own layer's wider gap, since a charge whose orbital lies in the bands of Si can't be kept on it here."], "conventions": "Edges, levels and orbitals count from each functional's own valence edge of Si, where that layer comes nearest to the bare defect. A built-in field makes that edge vary with depth, which moves any energy that changes the charge. A binding energy is what it takes to remove the passivant, and a reaction energy is negative where passivation gives energy off. A solid element has its r²SCAN structure, with rVV10 for As, a dense k-mesh, and no spin unless it's Cr, Mn, Fe, Co or Ni. An energy at an edge or at mid-gap has the Fermi level there in Si, and each defect in its lowest held charge. Atoms keep their numbers in the clean stack, added ones follow those, and z runs across the layers. Each near atom is at its periodic image nearest the defect, so a bond may cross the cell's edge. An IAO charge is an atom's charge in our DFT code's intrinsic atomic orbitals.", "band_edges_eV": {"HSE06": {"Si": {"valence": 0.0, "conduction": 1.13}, "amorphous Si₄O₅N₂": {"valence": -2.43, "conduction": 3.57}}, "HISS": {"Si": {"valence": 0.0, "conduction": 1.41}, "amorphous Si₄O₅N₂": {"valence": -2.76, "conduction": 4.1}}, "TASK": {"Si": {"valence": 0.0, "conduction": 1.0}, "amorphous Si₄O₅N₂": {"valence": -2.32, "conduction": 4.3}}, "r²SCAN": {"Si": {"valence": 0.0, "conduction": 0.76}, "amorphous Si₄O₅N₂": {"valence": -2.04, "conduction": 3.0}}, "G₀W₀ from HSE06, in the bulk crystal, on HSE06's scale, with no like correction to the defect's levels": {"known_error": "G₀W₀'s edges aren't shown to be better than the hybrids'. It has no vertex terms or vibrations, its gap of Si is 1.41 eV, or 26% over the 1.12 measured at room temperature, and a start from r²SCAN made seven crystals' gaps 6 to 15% narrower.", "Si": {"valence": -0.55, "conduction": 0.86}}}, "reaction_energy_at_mid-gap_eV": {"exchanging atoms with grey As and Si": {"HSE06": 1.87, "HISS": 2.04, "r²SCAN": 1.76}}, "effect on the gap of Si": {"bare, it has the charge +1 across the gap, as a fixed charge or an ionised donor; with the passivant, it is neutral across the gap": ["HSE06"], "bare, it has a deep level in the gap; with the passivant, it is neutral across the gap": ["HISS", "TASK", "r²SCAN"]}, "lowest_held_charges_as_the_Fermi_level_rises_through_that_gap": {"bare": {"HSE06": ["+1"], "HISS": ["+1", "0"], "TASK": ["+1", "0"], "r²SCAN": ["+1", "0"]}, "passivated": {"HSE06": ["0"], "HISS": ["0"], "TASK": ["0"], "r²SCAN": ["0"]}}, "charge_transition_levels_eV": {"bare": {"+1/0": {"HSE06": 1.13, "HISS": 1.29, "TASK": 0.68, "r²SCAN": 0.69}, "0/−1": {"HSE06": 1.59, "HISS": 1.98, "TASK": 1.59, "r²SCAN": 1.36}}, "passivated": {"0/−1": {"HSE06": 2.15, "HISS": 2.47, "TASK": 1.96, "r²SCAN": 1.71}}}, "agreement_of_the_functionals": {"all_give_the_reaction_with_the_elements_one_sign": true}, "bare_at_mid-gap_in_HSE06": [{"charge": "+1", "net_spin_moment_mu_B": 0, "atoms": [{"atom": "Si149", "bonds_angstrom": {"O197": 1.597, "N126": 1.69, "N128": 1.751, "N131": 1.891}, "bond_angles_degrees": [86.8, 87.5, 114.0, 119.5, 120.1, 120.6], "iao_charge": 1.62, "iao_charge_in_the_clean_stack": 1.38}], "new_bonds_angstrom": {"N131–Si149": 1.89}, "largest_move_of_a_host_atom_angstrom": {"within 5 Å": 0.8, "beyond": 0.16}, "included_correction_for_periodic_images_eV": 0.1}], "passivated_in_HSE06": [{"charge": "0", "net_spin_moment_mu_B": 0, "atoms": [{"atom": "As237", "bonds_angstrom": {"O197": 1.766, "N126": 1.879, "N128": 1.931}, "bond_angles_degrees": [96.6, 97.7, 110.3], "iao_charge": 1.14}], "new_bonds_angstrom": {"N126–As237": 1.88, "N128–As237": 1.93, "O197–As237": 1.77}, "largest_move_of_a_host_atom_angstrom": {"within 5 Å": 0.1, "beyond": 0.03}, "included_correction_for_periodic_images_eV": 0.0, "near_atoms_angstrom": {"As237": [0.0, 0.0, 0.0], "O197": [-0.66, 0.05, -1.64], "N126": [0.86, 1.67, -0.06], "N128": [1.58, -1.1, 0.05], "O196": [1.15, -0.31, 2.45], "Si175": [0.08, 2.76, 1.0], "Si179": [2.11, -1.36, 1.66], "Si178": [2.76, -0.99, -1.15], "Si165": [2.44, 1.92, -0.68], "O215": [-1.52, 2.71, 0.73], "Si161": [0.3, 0.81, 3.23], "N131": [2.83, 0.63, -1.69], "Si111": [-1.15, -0.2, -3.18], "O218": [0.38, 2.26, 2.53], "O190": [-1.29, 0.42, 3.28], "O205": [-0.89, -3.04, -1.76], "N136": [2.36, -1.58, -2.68]}}, {"charge": "−1", "net_spin_moment_mu_B": 1, "atoms": [{"atom": "As237", "bonds_angstrom": {"N126": 1.929, "O197": 1.929, "N128": 2.273}, "bond_angles_degrees": [95.7, 97.2, 147.7], "iao_charge": 0.73}], "new_bonds_angstrom": {"N126–As237": 1.93, "N128–As237": 2.27, "O197–As237": 1.93}, "largest_move_of_a_host_atom_angstrom": {"within 5 Å": 0.92, "beyond": 0.24}, "hirshfeld_spins": {"As237": 0.6, "O197": 0.1}, "hyperfine_couplings_MHz": [{"atom": "As237", "isotope": "As-75", "isotropic": 287.4, "principal_values": [41.2, 51.4, 769.7]}, {"atom": "O197", "isotope": "O-17", "isotropic": -10.3, "principal_values": [-45.7, 7.1, 7.7]}, {"atom": "N128", "isotope": "N-14", "isotropic": 28.9, "principal_values": [25.7, 25.8, 35.1]}, {"atom": "Si175", "isotope": "Si-29", "isotropic": -27.3, "principal_values": [-30.1, -26.1, -25.6]}], "localised_orbitals": [{"eV": 0.73, "spin": "up", "filling": 1.0, "share_on_the_near_atoms": 0.93, "largest_shares": {"As237": 0.53, "O197": 0.12, "N128": 0.1}}], "included_correction_for_periodic_images_eV": 0.13}], "charges_tried_and_not_held_with_the_passivant": {"HSE06": {"−2": "an electron lay in the stack's own empty states, wholly or in part"}, "r²SCAN": {"−2": "an electron lay in the stack's own empty states, wholly or in part"}}, "run_times": ["r²SCAN relaxation in our DFT code, 6 runs (235 to 236 atoms): 57 to 162 s each on 16 vCPUs (AMD EPYC).", "search of the defect's forms with the learned potential PET-MAD, 2 runs (235 atoms): 180 to 239 s each on 16 vCPUs (AMD EPYC, Intel Xeon).", "r²SCAN single point with a search for lower states in our DFT code, 4 runs (235 to 236 atoms): 83 to 105 s each on 16 vCPUs (AMD EPYC).", "r²SCAN rough single points on the proposed forms in our DFT code, 3 runs (235 atoms): 70 to 135 s each on 16 vCPUs (AMD EPYC, Intel Xeon).", "HSE06 relaxation in our DFT code, 3 runs (235 to 236 atoms): 187 to 463 s each on 16 vCPUs (AMD EPYC).", "HSE06 single point with a search for lower states in our DFT code, 4 runs (235 to 236 atoms): 28 to 40 s each on one H200.", "HSE06 relaxation in our DFT code (235 atoms): 16 s on one H200.", "HISS single point with a search for lower states in our DFT code, 4 runs (235 to 236 atoms): 48 to 57 s each on one H200.", "TASK single point with a search for lower states in our DFT code, 4 runs (235 to 236 atoms): 86 to 137 s each on 16 vCPUs (AMD EPYC).", "r²SCAN relaxation in our DFT code, 6 runs (235 atoms): 13 to 35 s each on one H100.", "r²SCAN single point with a search for lower states in our DFT code, 2 runs (235 atoms): 11 to 15 s each on one H100.", "HSE06 relaxation in our DFT code, 3 runs (235 atoms): 15 to 30 s each on one H100.", "HSE06 single point with a search for lower states in our DFT code, 2 runs (235 atoms): 30 to 36 s each on one H100.", "HISS single point with a search for lower states in our DFT code, 2 runs (235 atoms): 49 to 74 s each on one H100.", "TASK single point with a search for lower states in our DFT code, 2 runs (235 atoms): 14 to 15 s each on one H100."]}